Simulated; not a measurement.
{"material": "amorphous Zn₅₇Mg₂₀Ga₁₄Al₉ oxide", "nominal_atomic_percent": {"Al": 4.26, "Ga": 6.62, "Mg": 9.46, "O": 52.72, "Zn": 26.95}, "how_its_cells_were_made": "The learned potential PET-MAD-S 1.6 cooled 6 melts of about 100 atoms (starting temperature 2600 to 3000 K) at 57 to 66 K/ps, with its pressure corrected to DFT's, to 45% of their starting temperature, and then to 300 K in a few ps. VASP, in r²SCAN+rVV10 without spin, then relaxed each glass's atoms and volume at 0 K. Springs kept the hot anions from pairing. So fast a quench leaves more disorder than a real glass has, and the composition may really crystallise or unmix.", "cell": "Number 3 of 6. One cell's values scatter about the glass's.", "atoms_in_the_cell": {"Al": 4, "Ga": 6, "Mg": 10, "O": 52, "Zn": 27}, "structure": {"method": "A learned potential's quench, last relaxed in r²SCAN+rVV10 by our DFT code.", "cubic_cell_side_angstrom": 10.516, "positions_angstrom": {"Al": [[4.23, 0.66, 2.23], [7.48, 1.42, 2.68], [6.2, 5.87, 4.26], [0.82, 9.3, 5.27]], "Ga": [[4.16, 2.55, 7.21], [1.19, 1.67, 7.19], [7.59, 9.93, 0.61], [0.55, 6.49, 1.31], [5.11, 4.64, 9.34], [3.08, 5.33, 0.92]], "Mg": [[3.98, 3.35, 3.85], [7.03, 5.24, 7.31], [2.91, 8.43, 7.17], [5.65, 10.43, 6.87], [8.52, 2.61, 7.75], [1.43, 6.51, 6.03], [5.34, 8.06, 9.41], [0.02, 1.09, 10.1], [3.11, 0.15, 9.3], [2.75, 2.66, 0.61]], "O": [[3.13, 1.54, 3.35], [1.59, 5.97, 10.33], [3.02, 4.9, 4.8], [1.4, 0.82, 8.8], [4.77, 2.06, 5.52], [5.18, 4.04, 7.54], [0.86, 8.28, 6.86], [4.03, 9.57, 5.98], [0.01, 5.7, 5.0], [9.63, 7.58, 1.99], [7.92, 1.58, 4.37], [8.43, 6.76, 6.84], [9.22, 10.04, 10.05], [7.94, 3.82, 6.16], [6.78, 5.68, 1.2], [0.78, 10.07, 3.44], [1.88, 5.84, 2.45], [5.88, 6.21, 5.94], [9.54, 9.06, 5.0], [5.83, 4.18, 3.82], [9.31, 7.03, 9.67], [6.43, 9.04, 8.1], [5.77, 1.43, 2.44], [8.09, 2.82, 1.81], [7.8, 6.33, 3.85], [4.56, 1.08, 8.24], [0.95, 1.99, 1.1], [2.91, 6.42, 7.33], [1.98, 7.98, 4.55], [0.25, 2.99, 3.59], [3.73, 0.95, 0.53], [0.29, 5.34, 7.87], [8.22, 10.39, 2.25], [2.42, 3.07, 7.22], [9.88, 5.01, 1.1], [9.55, 2.61, 9.52], [7.63, 0.91, 7.09], [5.03, 7.01, 3.5], [3.33, 4.15, 9.78], [7.06, 0.87, 10.13], [5.9, 6.24, 8.89], [7.95, 4.46, 8.9], [3.54, 8.83, 8.98], [1.36, 8.41, 0.93], [1.49, 0.38, 5.87], [3.74, 3.88, 1.89], [10.18, 2.54, 6.67], [6.6, 9.33, 5.29], [4.12, 6.79, 0.53], [4.02, 9.52, 2.74], [5.85, 3.36, 10.43], [6.48, 8.53, 0.47]], "Zn": [[1.2, 4.62, 3.9], [8.45, 5.94, 2.12], [9.85, 4.71, 9.52], [9.71, 4.67, 6.43], [9.58, 9.23, 3.0], [7.57, 6.2, 9.96], [4.18, 5.4, 6.38], [7.86, 10.27, 8.58], [3.3, 0.58, 5.07], [5.32, 1.54, 10.02], [6.57, 2.85, 5.18], [2.58, 7.69, 10.11], [2.16, 8.93, 2.65], [7.8, 2.9, 10.35], [10.05, 8.47, 0.15], [10.0, 7.3, 7.9], [5.0, 8.89, 4.34], [2.09, 4.89, 8.41], [8.16, 10.42, 5.46], [9.09, 7.09, 5.0], [5.94, 3.94, 1.82], [10.01, 3.18, 1.71], [9.46, 2.57, 4.91], [1.2, 1.36, 2.97], [5.64, 7.27, 1.66], [6.85, 7.89, 6.6], [3.16, 6.6, 3.76]]}}, "density": {"method": "The volume that VASP's r²SCAN+rVV10 gave after the learned potential's quench.", "known_error": "It was 4% from the measured density (root mean square) in 45 oxide glasses and dense films.", "g_per_cm3": 4.81}, "thermal_conductivity": {"method": "Calculated by the harmonic theory of Allen and Feldman, in r²SCAN+rVV10 without spin, by our plane-wave PAW DFT code. That relaxed the cell's atoms again at its volume, to 0.003 eV/Å, and found its force constants by perturbation theory, at 500 eV and Γ. They were interpolated to 4×4×4 wavevectors, with the long-ranged forces of the Born charges. A mode's diffusivity sums its couplings to the others by the heat flux, and we gave that sum's delta function a Gaussian's standard deviation of 1.1 meV, which is four spacings of the lower half of the modes. The modes have Bose–Einstein statistics, and the structure is frozen at every temperature. Anharmonicity, the long free paths of sound waves, any electrons' heat and a film's interfaces are left out.", "known_error": "It usually reads low, and it failed its check on films. For about 55 bulk oxide glasses at room temperature, it gave a median 0.8 of the measured value, and 0.65 to 1.1 for eight in ten. About a quarter of those were measured as diffusivities, which we multiplied by our own heat capacities. For 19 oxide and nitride films the median was 0.8 too, but that range was 0.5 to 1.6, and it predicted the changes between one laboratory's films no better than assuming none. In–Zn and In–Ga–Zn oxides read 0.45 to 0.75, and no oxide of Hf or Zr could be checked. Other temperatures are nearly unchecked, and the cold values can be much lower still, as Si₃N₄'s was at 100 K.", "at_300_k_w_per_m_k": 0.849, "along_x_y_and_z_at_300_k_w_per_m_k": [0.883, 0.823, 0.84], "by_temperature_w_per_m_k": {"100 K": 0.463, "150 K": 0.62, "200 K": 0.727, "250 K": 0.799, "300 K": 0.849, "400 K": 0.909, "500 K": 0.941, "600 K": 0.96}}, "dielectric_response": {"method": "Perturbation theory in r²SCAN+rVV10 by our DFT code, on a shifted 2×2×2 mesh, with the ions' part from the harmonic modes at Γ. One soft mode can dominate that part in a cell.", "known_error": "These weren't themselves checked against measurements. In 356 oxide cells both constants were a median 2% above those of a method in VASP, whose static constant erred by about 25% against measured oxides. That one was 1.6 to 1.8 times too high for five of nine films with much La or Zr, and only 0.4 to 0.6 of the four highest measured constants, those of Nb₂O₅, SrTa₂O₆, LaLuO₃ and a bismuth borate.", "electronic_dielectric_constant": 3.64, "static_dielectric_constant": 11.3, "mean_born_charges_e": {"Al": 2.71, "Ga": 2.74, "Mg": 2.0, "O": -1.97, "Zn": 2.05}}, "run_times": ["r²SCAN+rVV10 relaxation, perturbation theory with a field and Allen–Feldman sums in our DFT code (99 atoms): 523 s on 16 vCPUs (AMD EPYC)."]}